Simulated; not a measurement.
{"formula": "HgTe", "space_group": "F-43m", "property": "a calculation that gave no result", "of": {"calculation": "the study of a defect", "settings": {"put": "vacancy", "on": "Te", "light": true}}, "method": {"name": "the study of a defect, for the crystal as relaxed in r²SCAN+rVV10", "program": "dft"}, "caution": "The crystal's structure or ground state is in some doubt; see the notes after the results.", "structure": {"cell": {"a": 6.526}, "sites": [["Hg", "4a", 0, 0, 0], ["Te", "4c", 0.25, 0.25, 0.25]], "relaxed_in": "r²SCAN+rVV10", "starting_structure": "a measured one from the Crystallography Open Database"}, "ground_state": {"method": "r²SCAN+rVV10", "program": "dft", "energy_above_hull_meV_per_atom": 0, "magnetic_order": "none"}, "notes_on_the_results": {"notes": ["The crystal has no gap in HSE06, so its defects have no levels.", "The remaining notes are on the crystal's structure and ground state.", "The ground state's bands, in r²SCAN+rVV10, touch or overlap only slightly, and that functional can close a real gap."]}, "run_times": {"this_calculation": ["r²SCAN single point, 2 runs (2 atoms): 4 s (5×5×5 k-mesh) and 7 s (15×15×15 k-mesh) on 4 vCPUs (AMD EPYC).", "r²SCAN single point with band energies, 3 runs (2 atoms, 9×9×9 k-mesh): from 5 s (bands at 2 k-points) to 8 s (bands at 332 k-points) on 4 vCPUs (AMD EPYC), summing to 21 s.", "HSE06 single point (2 atoms, 6×6×6 k-mesh): 6 s on 16 vCPUs (AMD EPYC).", "Together these used 3.7 vCPU-minutes."]}}